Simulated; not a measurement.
{"material": "amorphous SiO₂/largely crystalline HfO₂ with an oxide layer of 50% Ta and 50% V", "family": "dipole layers between amorphous silica and largely crystalline hafnia", "design": {"dopant": "Ta", "codopant": "V", "share": 50}, "added_cations_1e14_per_cm2": {"Ta": 3.63, "V": 3.63}, "method": "Learned potentials made this structure. NEP89 quenched the two films, and PET-MAD relaxed them, and then, with every mass set to 25 u, melted the middle of the stack at 5000 K, held it at 3200 K for 4.5 ps, cooled it to 1400 K in 9 ps and then to 100 K, and relaxed it. r²SCAN at 500 eV (PAW, Γ point, dipole correction) then relaxed it for up to 12 steps, towards 0.12 eV/Å. Atoms tagged 0 stayed where the potentials put them, and those tagged 2 moved as one body. The undoped stacks' and crystalline oxides' values were calculated beforehand in the DFT code, with the same PAW files. A threshold shift is the vacuum step of a blank, which is the same stack with a layer of HfO₂, less this stack's.", "check_against_measurements": "This method missed its check: for six elements, differences between mean shifts were 0.32 V off, where 0.25 was allowed and predicting no change gives 0.44. That supports a large change's direction, and not its size. The other quantities are unchecked. No measured shift was compared for V.", "limits": "There is no silicon channel, gate metal or fixed charge, and the layer was put at the interface by hand. The potentials have no explicit long-range electrostatics. PET-MAD's energies favour large dipoles more than r²SCAN's do, so it probably exaggerates differences between layers. The slab's free faces can set its gap. The melt's height is fixed by an assumed volume for each oxide, which the added thickness mostly repeats.", "note": "This is one small glass. Its step scatters from glass to glass by 0.6 to 1.2 V, depending on the layer, so only the mean of many is a prediction. A state's shares are as the DFT code divides it among the atoms, and another division would give other shares.", "zero_of_the_shifts": "The blank only adds HfO₂ to HfO₂, which should shift nothing, yet its vacuum step lies 0.26 ± 0.05 V from that of the stack with no layer, for an unknown cause. So the zero of these shifts is unsure by about that much, and those from the blank were mostly more negative than the measured ones.", "threshold_shift_of_all_cells_V": {"mean": -0.324, "standard_error": 0.056, "cells": 124, "mean_from_the_stack_with_no_layer": -0.07}, "r2SCAN": {"vacuum_step_hafnia_less_silica_eV": -1.4, "slab_gap_eV": 1.932, "highest_filled_state_shares": {"O": 0.94, "Si": 0.0, "Hf": 0.03, "V": 0.01, "Ta": 0.02}, "lowest_empty_state_shares": {"O": 0.27, "Si": 0.01, "Hf": 0.0, "V": 0.71, "Ta": 0.01}, "threshold_shift_V": 0.031, "largest_force_left_eV_per_angstrom": 0.104, "dopants": {"Ta": {"effective_coordination_number": 5.2, "oxygen_bond_angstrom": 1.947, "share_of_its_oxygens_on_Si": 0.16, "share_of_its_oxygens_on_Hf": 0.79}, "V": {"effective_coordination_number": 3.81, "oxygen_bond_angstrom": 1.729, "share_of_its_oxygens_on_Si": 0.25, "share_of_its_oxygens_on_Hf": 0.5}}, "Si_O_Si_bridges": 43, "oxygens_on_one_Si": 10, "O_O_bonds": 0}, "structure_from_the_learned_potentials": {"cell_angstrom": [10.5, 10.5, 30.0], "elements": "O O Si O O O O Si Si O O Si O O O Si O O Si Si Si O O Si O O O Si O O Si Si O O O O O Si Si O O O Si Si O O Si O O Si O O O O O O O O O Si O Si Si O O O O Si Si O O Si Hf O O O Hf Hf O O O Hf O Hf O Hf Hf O O Hf Hf O O O O Hf O O O O Hf Hf O Hf Hf O O O O O O O O O Hf Hf Hf Hf O O O O O Hf O O Hf O O O O Hf O O O Hf Hf O O O Hf O O O V O O O O O O O O O V V O O O V O Ta O O O Ta O O Ta Ta O O", "tags": "1000101110101100011011011111001100111011010100010001010111100101000010001122121211112122222221222112121221121122111212221221111111121222112212211111111111111111111111111111", "positions_angstrom": [[9.634, 1.84, 11.186], [0.514, 7.755, 8.068], [7.578, 5.099, 6.106], [5.448, 2.96, 7.46], [0.101, 9.915, 10.856], [6.96, 9.418, 5.889], [9.0, 7.96, 11.461], [8.436, 1.031, 11.946], [2.63, 0.556, 9.474], [1.35, 4.02, 5.522], [8.09, 0.683, 15.598], [0.034, 3.964, 6.506], [1.271, 1.412, 9.632], [1.534, 6.29, 14.444], [3.249, 5.728, 5.752], [6.077, 6.374, 8.36], [7.47, 6.648, 5.532], [9.947, 6.099, 9.877], [10.327, 0.846, 10.089], [3.808, 7.034, 6.516], [4.281, 3.966, 11.37], [7.522, 1.959, 12.887], [5.039, 7.69, 5.687], [4.476, 1.064, 11.584], [10.225, 5.934, 12.612], [5.614, 1.399, 10.475], [4.018, 2.537, 12.105], [6.481, 5.875, 11.438], [6.71, 7.757, 7.793], [0.316, 5.029, 7.698], [6.443, 0.159, 9.826], [0.849, 6.964, 13.193], [4.504, 6.445, 7.89], [2.979, 3.756, 7.593], [0.089, 3.736, 15.962], [3.214, 0.23, 10.957], [8.01, 5.475, 11.546], [4.164, 3.02, 8.417], [9.33, 6.371, 11.345], [4.241, 8.484, 13.391], [4.05, 3.232, 5.269], [2.03, 6.154, 9.427], [5.555, 2.891, 5.854], [9.872, 9.161, 12.138], [9.461, 0.794, 8.7], [3.743, 1.508, 8.826], [9.966, 0.881, 7.17], [7.798, 0.218, 10.69], [0.534, 10.145, 6.858], [2.902, 4.169, 6.002], [2.411, 9.718, 8.597], [6.128, 6.148, 9.909], [6.595, 4.036, 5.342], [5.592, 4.668, 12.019], [0.008, 2.388, 6.894], [5.684, 9.289, 10.291], [6.195, 7.319, 12.171], [3.932, 7.489, 10.829], [1.74, 7.233, 11.864], [0.559, 6.25, 8.708], [9.084, 4.483, 5.94], [2.401, 7.678, 17.993], [1.488, 8.949, 7.512], [4.465, 3.83, 9.773], [8.576, 0.774, 6.36], [6.12, 1.372, 5.679], [6.996, 5.216, 7.641], [7.029, 0.372, 6.615], [2.673, 6.416, 10.88], [2.605, 8.134, 6.626], [6.599, 0.377, 8.239], [6.583, 7.89, 6.168], [3.677, 0.437, 20.531], [5.469, 5.172, 17.314], [6.513, 5.581, 24.723], [1.594, 0.333, 22.917], [5.058, 3.858, 20.637], [2.705, 9.08, 23.199], [0.016, 2.547, 20.085], [9.371, 3.831, 22.718], [8.982, 7.292, 19.218], [1.725, 3.809, 20.01], [0.002, 6.651, 16.835], [8.828, 0.14, 17.48], [4.071, 2.083, 24.687], [3.619, 7.221, 20.595], [0.119, 0.33, 24.304], [4.124, 0.334, 22.723], [9.32, 2.083, 24.678], [2.708, 2.083, 23.208], [7.955, 5.58, 23.195], [9.318, 5.586, 24.674], [6.515, 9.076, 24.723], [8.688, 0.394, 19.54], [1.262, 2.081, 24.731], [5.37, 0.327, 24.308], [4.122, 3.83, 22.724], [0.148, 8.931, 21.225], [5.31, 9.655, 20.189], [6.841, 3.828, 22.916], [7.07, 7.324, 20.272], [5.368, 7.328, 24.301], [3.009, 9.05, 21.185], [5.369, 3.829, 24.309], [7.957, 2.08, 23.201], [8.576, 2.241, 17.616], [3.691, 0.154, 18.44], [1.592, 3.831, 22.918], [8.169, 5.755, 21.097], [2.728, 6.444, 17.08], [9.369, 7.33, 22.712], [6.841, 0.329, 22.914], [1.625, 7.294, 19.422], [9.139, 4.335, 18.514], [7.298, 4.014, 17.517], [0.116, 3.831, 24.306], [1.521, 5.23, 16.134], [2.705, 5.582, 23.201], [1.261, 5.583, 24.725], [9.373, 0.334, 22.716], [1.154, 4.496, 18.196], [4.119, 7.328, 22.717], [6.514, 2.077, 24.727], [6.906, 0.462, 20.373], [3.773, 3.98, 19.132], [7.985, 2.118, 21.176], [10.329, 0.232, 20.658], [5.335, 1.819, 20.558], [5.392, 6.189, 20.576], [6.668, 0.166, 18.217], [0.01, 9.861, 18.642], [0.116, 7.33, 24.298], [2.841, 2.325, 21.095], [1.588, 7.331, 22.906], [4.071, 9.079, 24.673], [7.955, 9.08, 23.193], [8.897, 3.863, 20.468], [0.157, 1.0, 16.843], [6.839, 7.33, 22.906], [1.263, 9.078, 24.723], [10.389, 7.078, 20.625], [9.32, 9.081, 24.669], [4.07, 5.583, 24.679], [2.843, 5.426, 21.088], [4.967, 8.49, 11.783], [3.882, 7.964, 18.701], [1.711, 0.358, 19.959], [7.65, 9.066, 21.116], [0.228, 8.475, 13.34], [5.324, 1.005, 14.83], [1.772, 2.187, 18.174], [5.479, 2.692, 17.349], [5.129, 10.452, 12.56], [3.179, 3.981, 16.121], [8.997, 7.118, 17.358], [4.362, 3.938, 17.373], [7.224, 3.471, 15.514], [4.912, 9.249, 16.2], [8.665, 8.696, 16.797], [5.222, 9.69, 14.469], [7.897, 5.947, 16.878], [10.459, 2.963, 17.607], [3.067, 5.012, 11.579], [6.456, 7.95, 18.496], [6.795, 3.959, 19.619], [7.017, 1.831, 14.738], [2.016, 9.019, 17.184], [0.229, 5.081, 20.737], [1.592, 0.226, 18.02], [5.267, 9.38, 18.064], [6.685, 9.186, 14.266], [9.03, 10.336, 12.866]]}, "structure_after_r2SCAN": {"cell_angstrom": [10.5, 10.5, 30.0], "elements": "O O Si O O O O Si Si O O Si O O O Si O O Si Si Si O O Si O O O Si O O Si Si O O O O O Si Si O O O Si Si O O Si O O Si O O O O O O O O O Si O Si Si O O O O Si Si O O Si Hf O O O Hf Hf O O O Hf O Hf O Hf Hf O O Hf Hf O O O O Hf O O O O Hf Hf O Hf Hf O O O O O O O O O Hf Hf Hf Hf O O O O O Hf O O Hf O O O O Hf O O O Hf Hf O O O Hf O O O V O O O O O O O O O V V O O O V O Ta O O O Ta O O Ta Ta O O", "tags": "1000101110101100011011011111001100111011010100010001010111100101000010001122121211112122222221222112121221121122111212221221111111121222112212211111111111111111111111111111", "positions_angstrom": [[9.654, 1.887, 11.173], [0.514, 7.755, 8.068], [7.578, 5.099, 6.106], [5.448, 2.96, 7.46], [0.076, 9.945, 10.848], [6.96, 9.418, 5.889], [8.966, 8.0, 11.457], [8.433, 1.117, 11.938], [2.63, 0.558, 9.474], [1.35, 4.02, 5.522], [8.073, 0.972, 15.578], [0.034, 3.964, 6.506], [1.275, 1.417, 9.622], [1.538, 6.461, 14.44], [3.249, 5.728, 5.752], [6.077, 6.374, 8.36], [7.47, 6.648, 5.532], [9.947, 6.123, 9.881], [10.324, 0.875, 10.086], [3.808, 7.034, 6.516], [4.267, 3.987, 11.367], [7.535, 2.092, 12.845], [5.039, 7.69, 5.687], [4.469, 1.081, 11.581], [10.222, 6.009, 12.617], [5.595, 1.408, 10.463], [4.006, 2.555, 12.098], [6.482, 5.897, 11.445], [6.71, 7.757, 7.793], [0.316, 5.029, 7.698], [6.443, 0.174, 9.834], [0.837, 7.061, 13.166], [4.504, 6.445, 7.89], [2.979, 3.756, 7.593], [-0.032, 4.085, 16.004], [3.212, 0.235, 10.956], [8.013, 5.498, 11.548], [4.164, 3.02, 8.417], [9.32, 6.412, 11.344], [4.284, 8.539, 13.42], [4.05, 3.232, 5.269], [2.03, 6.168, 9.427], [5.555, 2.891, 5.854], [9.822, 9.219, 12.124], [9.461, 0.794, 8.7], [3.743, 1.508, 8.826], [9.966, 0.881, 7.17], [7.797, 0.298, 10.686], [0.534, 10.145, 6.858], [2.902, 4.169, 6.002], [2.411, 9.718, 8.597], [6.136, 6.169, 9.913], [6.595, 4.036, 5.342], [5.583, 4.686, 12.008], [0.008, 2.388, 6.894], [5.717, 9.292, 10.322], [6.204, 7.328, 12.208], [3.954, 7.483, 10.853], [1.733, 7.285, 11.836], [0.559, 6.25, 8.708], [9.084, 4.483, 5.94], [2.294, 8.048, 18.02], [1.488, 8.949, 7.512], [4.458, 3.84, 9.769], [8.576, 0.774, 6.36], [6.12, 1.372, 5.679], [6.996, 5.216, 7.641], [7.029, 0.372, 6.615], [2.674, 6.44, 10.881], [2.605, 8.134, 6.626], [6.599, 0.377, 8.239], [6.583, 7.89, 6.168], [3.564, 0.816, 20.546], [5.346, 5.491, 17.284], [6.386, 5.972, 24.745], [1.467, 0.724, 22.939], [4.968, 4.23, 20.662], [2.578, 9.471, 23.22], [-0.104, 2.929, 20.113], [9.244, 4.222, 22.74], [8.883, 7.621, 19.232], [1.607, 4.197, 20.062], [-0.121, 7.001, 16.842], [8.731, 0.489, 17.508], [3.944, 2.474, 24.709], [3.505, 7.604, 20.628], [-0.008, 0.72, 24.326], [3.997, 0.724, 22.745], [9.193, 2.473, 24.7], [2.581, 2.473, 23.229], [7.828, 5.971, 23.217], [9.191, 5.976, 24.696], [6.388, 9.467, 24.745], [8.576, 0.761, 19.572], [1.135, 2.472, 24.753], [5.243, 0.718, 24.33], [3.995, 4.221, 22.745], [0.033, 9.32, 21.258], [5.198, 10.033, 20.212], [6.714, 4.219, 22.938], [6.961, 7.692, 20.301], [5.241, 7.719, 24.323], [2.895, 9.437, 21.206], [5.242, 4.22, 24.33], [7.83, 2.471, 23.222], [8.442, 2.578, 17.621], [3.592, 0.525, 18.458], [1.464, 4.222, 22.939], [8.03, 6.12, 21.123], [2.614, 6.799, 17.122], [9.242, 7.72, 22.734], [6.714, 0.72, 22.935], [1.506, 7.677, 19.444], [9.015, 4.672, 18.52], [7.177, 4.341, 17.484], [-0.011, 4.221, 24.328], [1.424, 5.553, 16.193], [2.578, 5.973, 23.223], [1.134, 5.974, 24.747], [9.246, 0.725, 22.738], [1.032, 4.854, 18.249], [3.992, 7.719, 22.739], [6.387, 2.468, 24.749], [6.791, 0.84, 20.389], [3.674, 4.358, 19.181], [7.853, 2.511, 21.191], [10.225, 0.615, 20.68], [5.218, 2.201, 20.592], [5.275, 6.576, 20.611], [6.55, 0.518, 18.222], [-0.094, 10.227, 18.669], [-0.011, 7.721, 24.32], [2.71, 2.704, 21.12], [1.461, 7.722, 22.928], [3.944, 9.469, 24.695], [7.828, 9.47, 23.215], [8.768, 4.246, 20.477], [0.046, 1.363, 16.872], [6.712, 7.721, 22.928], [1.136, 9.468, 24.745], [10.294, 7.465, 20.647], [9.193, 9.472, 24.69], [3.943, 5.974, 24.7], [2.694, 5.828, 21.11], [4.977, 8.504, 11.817], [3.769, 8.336, 18.736], [1.602, 0.731, 19.975], [7.53, 9.439, 21.134], [0.214, 8.563, 13.309], [5.334, 1.154, 14.782], [1.667, 2.555, 18.195], [5.334, 3.013, 17.397], [5.132, 10.487, 12.567], [3.038, 4.28, 16.167], [8.872, 7.454, 17.379], [4.233, 4.266, 17.408], [7.07, 3.708, 15.492], [4.8, 9.494, 16.228], [8.534, 9.039, 16.85], [5.208, 9.827, 14.501], [7.771, 6.28, 16.885], [10.344, 3.312, 17.645], [3.05, 5.029, 11.578], [6.343, 8.299, 18.532], [6.676, 4.342, 19.602], [6.979, 2.066, 14.688], [1.907, 9.381, 17.205], [0.095, 5.465, 20.767], [1.491, 0.597, 18.04], [5.159, 9.728, 18.086], [6.678, 9.308, 14.394], [8.991, 10.401, 12.855]]}, "run_times": ["melt and quench of 2 cells with the learned potential PET-MAD, 64 runs (172 atoms): 1,992 to 7,139 s each on 4 vCPUs (AMD EPYC, Intel Xeon).", "r²SCAN relaxation, 128 runs (172 atoms): 123 to 1,000 s each on 16 vCPUs (AMD EPYC, Intel Xeon).", "HSE06 single point, 4 runs (172 atoms): 624 to 1,039 s each on 16 vCPUs (AMD EPYC, Intel Xeon)."]}